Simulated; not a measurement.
{"formula": "PbF2", "space_group": "Fm-3m", "property": "an insulator's onset of absorption, refractive index and limiting solar efficiency", "method": {"name": "an absorption spectrum, starting from the crystal as relaxed in r²SCAN", "program": "dft", "settings": {"gap": "G0W0", "wavelength": 589, "thickness": 500}, "run_in": "r²SCAN", "by_quantity": ["optical gap: r²SCAN with independent particles and G₀W₀'s gap, where absorption reaches 1 per μm; by direct transitions alone, 0.16 eV above the indirect gap", "band gap: G₀W₀ from r²SCAN", "birefringence: r²SCAN with independent particles and G₀W₀'s gap, at 589 nm; in size", "birefringence: r²SCAN with independent particles and G₀W₀'s gap, at long wavelengths; in size", "electronic permittivity: r²SCAN with independent particles and G₀W₀'s gap", "refractive index: r²SCAN with independent particles and G₀W₀'s gap, at 589 nm", "refractive index: r²SCAN with independent particles and G₀W₀'s gap, at long wavelengths"], "in_general": "Direct transitions are summed as independent particles, usually on r²SCAN's bands, and all are moved by one shift, to the chosen method's least direct gap. Excitons, local fields, phonons and spin–orbit coupling are left out. Abbe numbers are typically a quarter too high, and absorption near the edge is often only half the measured. The DFT code gives the shifted dielectric function and the gap's transitions, from few k-points, since it interpolates by k·p theory. Our own scripts work out the absorption, indices, Kane energy and a film's limiting efficiency under NREL's ASTM G173 spectrum.", "caveats": ["A shift to G₀W₀'s gap, with no excitons to draw the absorption back down, tends to make the index and its dispersion too low, most where the gap is wide."]}, "notes": ["A shift to G₀W₀'s gap, with no excitons to draw the absorption back down, tends to make the index and its dispersion too low, most where the gap is wide. Our tests of the index and the Abbe number were with HSE06's gap."], "values": {"photon_energy_at_which_absorption_reaches_1_per_μm_in_eV": "7.29 (by direct transitions alone, 0.16 eV above the indirect gap)", "height_of_the_onset_of_absorption_above_the_band_gap_in_eV": 0.16, "Kane_energy_of_the_transition_across_the_least_direct_gap_in_eV": 2.2, "spread_of_the_onset_of_absorption_between_polarisations_in_eV": 0, "absorption_coefficient_at_589_nm_in_per_μm": 0, "limiting_solar_efficiency_of_a_film_500_nm_thick_in_%": 0, "refractive_index_at_589_nm": 1.75, "refractive_index_at_589_nm_if_that_lies_below_the_direct_gap": 1.75, "long-wave_refractive_index_by_independent_particles": 1.73, "electronic_permittivity_by_independent_particles": 2.99, "birefringence_at_589_nm": 0, "birefringence_at_589_nm_if_that_lies_below_the_direct_gap": 0, "long-wave_birefringence_by_independent_particles": 0, "Abbe_number": 51.6, "band_gap_by_G₀W₀_to_which_the_spectrum_is_moved_in_eV": 7.14}, "structure": {"cell": {"a": 5.921}, "sites": [["Pb", "4a", 0, 0, 0], ["F", "8c", 0.25, 0.25, 0.25]], "relaxed_in": "r²SCAN", "starting_structure": "a measured one from the Crystallography Open Database"}, "notes_on_the_results": {"notes": ["Optical spectrum by independent particles, in the DFT code with r²SCAN, without excitons, local fields, phonons or spin–orbit coupling. Every transition is moved up by 2.22 eV, which makes the least direct gap the same as in G₀W₀ from r²SCAN, 7.29 eV. The band gap in G₀W₀ from r²SCAN is 7.14 eV, and without phonons nothing is absorbed between the two.", "The transition across r²SCAN's least direct gap, at X, is allowed: its Kane energy 2|p|²/m is 2.20 eV, as a mean over polarisations.", "Averaged over polarisations, absorption reaches 1 per μm (10⁴ cm⁻¹) at 7.29 eV, which is 0.16 eV above the band gap of 7.14 eV, and 10 per μm at 7.38 eV. At 589 nm (2.10 eV) there is none.", "Up to 14 eV, the mean ε₂ has 5 peaks, of which the lowest in energy and the most prominent are 6.6 at 8.1 eV, 5.7 at 9.9 eV, 6.8 at 10.7 eV and 4.7 at 12.4 eV.", "With the ions held, the mean permittivity is 2.99 in the static limit, for a long-wave index of 1.73. At 589 nm the refractive index is 1.75. The index rises by 0.0145 from 656 to 486 nm, for an Abbe number of 51.6.", "So wide a gap takes little sunlight: a film 500 nm thick would have a limiting efficiency of 0.0%.", "With Pb, spin–orbit coupling could lower the edge by anything from almost nothing to about 1.2 eV, depending on which states form it, and any change that the coupling has been found to make in this crystal's gap is a guide to how much."]}, "run_times": {"this_calculation": ["G₀W₀@r²SCAN quasiparticle energies with their ground state, 6 runs (3 atoms): from 2 s (2×2×2 k-mesh, 132 bands, 100 eV screening cutoff) to 2.7 min (2×2×2 k-mesh, 1,750 bands, 600 eV screening cutoff) on 4 vCPUs (AMD EPYC), summing to 3.9 min.", "r²SCAN single point with independent-particle optics, 2 runs (3 atoms, 7×7×7 k-mesh): 3 s (1 k-point for the optics, 8 empty bands) and 6 s (12 empty bands) on 4 vCPUs (Intel Xeon).", "Together these used 16 vCPU-minutes."]}}